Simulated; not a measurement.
{"formula": "CsRbAu2", "space_group": "Amm2", "property": "Bader charges", "method": {"name": "r²SCAN, with Bader's analysis of the density", "program": "our DFT code", "known_error": "In our tests on over 100 crystals, our DFT code's and VASP's mean charges of an element differed by 0.01 e in the median, and by about 0.3 e at most, in perchlorates, where our DFT code's match a calculation with all the electrons."}, "notes": ["A Bader charge is not an oxidation state: in a salt it's usually smaller, and in an alloy it also counts how the atoms share the space.", "Our own script averages the atoms' charges, and gives any maximum of the density on a bond between two like atoms of a non-metal or metalloid to those atoms.", "The values leave out spin–orbit coupling.", "The remaining notes are on the crystal's structure and ground state.", "In an intermetallic compound, boride, carbide or silicide of a transition metal, the gap in r²SCAN can be too wide as well as too narrow."], "values": {"mean_charges_e": {"Cs": 0.73, "Rb": 0.78, "Au": -0.75}, "mean_basin_volumes_Å3": {"Cs": 39.7, "Rb": 30.9, "Au": 40.7}}, "structure": {"cell": {"a": 4.937, "b": 4.934, "c": 12.546}, "sites": [["Cs", "2a", 0, 0, 0], ["Rb", "2b", 0.5, 0, 0.2812], ["Au", "2a", 0, 0, 0.7072], ["Au", "2b", 0.5, 0, 0.5826]], "relaxed_in": "r²SCAN", "starting_structure": "a calculated one from the Alexandria database"}, "ground_state": {"method": "r²SCAN", "program": "our DFT code", "energy_above_hull_meV_per_atom": 6, "magnetic_order": "none"}, "run_times": {"this_property": ["Our DFT code, r²SCAN single point with Bader charges (4 atoms, 270 k-points): 25 s on 4 vCPUs (Intel Xeon)."]}}